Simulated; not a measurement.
{"subject": "Diffusion of one W adatom on Ru(0001) with Ge in a quarter of its top layer", "series": ["Adatoms on Ru(0001) with Ge in a quarter of its top layer, in which the adatom changes", "W adatoms on Ru(0001), with a solute in a quarter of its top layer, in which the solute changes"], "substrate": "The cell has Ru₆₀Ge₄ and one adatom, in 10.76 × 10.76 Å at 60°, and is 21.9 Å high. It was cut from the hcp crystal (a = 2.691 Å in PBEsol, and r²SCAN+rVV10's c/a of 1.577), with close-packed rows along x, and its lowest 32 atoms are held. The added element's arrangement is a chosen model, p(2×2), and wasn't compared with others, such as mixed, clustered or misfitted ones. The clean slab was relaxed in each semilocal method, also from one random shake, which found nothing lower by over 0.02 eV. No other reconstruction was tried, whatever the real face does.", "method": {"PBEsol": "Plane-wave PAW in the DFT code, with a cutoff of 420 eV (the middle of a smooth one), 3 × 3 k-points centred on Γ, Gaussian smearing of 0.15 eV extrapolated to zero, and a dipole correction. Spin is collinear, with a free moment. Each site and saddle is converged to 0.03 eV/Å on DFT's own forces, and each saddle's DFT curvature along its path is negative or nearly zero, unless a doubt says otherwise. Forces had an SCF tolerance of 1e-6 eV an atom, which is looser than the default. Each energy had the default, and the program's search for lower electronic states. In a magnetic slab that search keeps the order of the slab's moments.", "r²SCAN+rVV10": "Converged in the same way at its own lattice constant (+0.2%), with a cutoff of 450 eV. Its points began at PBEsol's, and it had no search of its own for other sites or paths.", "RPBE": "Converged in the same way at its own lattice constant (+1.6%), with a cutoff of 420 eV. Its points began at PBEsol's, and it had no search of its own for other sites or paths.", "search": "The learned potential PET-MAD-S v1.6.0 and then PET-OMAD-S v1.0.0, corrected to this case's 27 PBEsol points, proposed the structures. From 9 unlike places it found 4 sites and traced 4 paths between sites, and 5 exchanges with one surface atom, of which DFT followed the lowest if it came within about 0.6 eV of the hops. Every energy here is DFT's, but which sites a saddle joins, and the stability of each point in other directions, rest on that corrected potential.", "left_out": "The energies have no zero-point or thermal part, and no spin–orbit coupling. The cell is neutral, and the surface has no defects but those named."}, "known_errors": ["No measurement on a strained, capped, alloyed or partly covered metal was compared. Against 87 measured barriers on flat faces, mostly of metals, r²SCAN+rVV10's median error is 26% (0.08 eV), more often too high than too low, which misses our mark of 20%. Between cases that share an adatom or a substrate and differ by over 0.1 eV, it has the right order in 169 of 186 pairs, with a mean error of 47% of the mean difference. The measurements have errors too, and those of different laboratories sometimes differ severalfold. On the 67 that all three have, the median errors are 25% in r²SCAN+rVV10, 26% in PBEsol and 19% in RPBE.", "Against 26 measured adsorption energies of metal atoms, nearly all on metals, r²SCAN+rVV10's median error is 26% (0.53 eV; always guessing the measured median gives 15%), and it binds too strongly in 21. That misses our mark of 10%.", "A harder search from other starts, begun on another potential, was made for 24 random cases of this sort. It changed none of 31 barriers by over 0.03 eV, and 2 more had a value in only one of the searches. Rearranged structures are only met by chance, and it met one over 0.1 eV below the usual search's lowest in 1 of those cases. In one its lowest site was 1.6 eV (20%) higher.", "In 15 random cases on flat metals, two more layers with a finer k-mesh and more vacuum changed barriers by a mean of 0.01 eV (2% of their mean size) and at most 0.03 eV, and adsorption energies by a mean of 0.04 eV (1% or less of their mean size) and at most 0.14 eV. In 1 case the larger cell gave no barrier. In one more the two cells' lowest sites were unlike structures, 2.8 eV apart.", "In 11 random cases on flat metals, a wider cell changed barriers by a mean of 0.01 eV (3% of their mean size) and at most 0.07 eV, and adsorption energies by a mean of 0.04 eV (1% of their mean size) and at most 0.11 eV. In one more the two cells' lowest sites were unlike structures, 1.1 eV apart."], "meanings": "An adsorption energy is from the clean slab and the free atom, and is negative where the atom binds. A barrier for hopping is the highest saddle on the lowest route that was found from the adatom's lowest site to a copy of it, less that site's energy. A structure counts as rearranged, and not as a site, if an atom of the slab has left its place, or if the adatom lies over 2 Å below where it would touch the slab from above (by covalent radii). In an exchange the adatom takes a surface atom's place, and that atom becomes the adatom. Its barrier also counts from the lowest site.", "doubts": ["Some of these results are doubtful; see the notes after them."], "energies_eV": {"barrier for hopping, in the easiest direction": {"PBEsol": 0.808, "r²SCAN+rVV10": 0.786, "RPBE": 0.754}, "barrier for exchange with a surface atom": {"PBEsol": 1.092, "r²SCAN+rVV10": 1.045, "RPBE": 0.936}, "adsorption energy": {"PBEsol": -7.084, "r²SCAN+rVV10": -6.009, "RPBE": -5.759}, "energy after an exchange, from the adatom's lowest site": {"PBEsol": -2.363}}, "agreement_between_methods": ["The barrier for hopping spans 0.054 eV among these 3 methods, or 7% of their mean size.", "The adsorption energy spans 1.325 eV among these 3 methods, or 21% of their mean size.", "Of the easiest hop and exchange, the easiest hop is lower in PBEsol, r²SCAN+rVV10 and RPBE.", "They agree on the sign of each energy that more than one of them gives."], "rates_per_second": {"about": "At 25, 100, 250 and 400 °C, for crossing one copy of that saddle from the site that its barrier counts from, by transition-state theory with no tunnelling or recrossing. The prefactors haven't been checked against measurements, and an error of 0.1 eV in a barrier changes a rate 49-fold at 25 °C and 5.6-fold at 400 °C.", "hopping, in the easiest direction": {"prefactor": "6.2e12, 7.8e12, 1.1e13, 1.4e13 (assumed to be kT/h, so these rates may be tenfold off or more)", "PBEsol": "1.4e-1, 9.5e1, 1.8e5, 1.3e7", "r²SCAN+rVV10": "3.2e-1, 1.9e2, 2.9e5, 1.8e7", "RPBE": "1.1e0, 5.1e2, 5.9e5, 3.2e7", "fastest_over_slowest": "8.2, 5.4, 3.3, 2.5"}, "exchange with a surface atom": {"prefactor": "6.2e12, 7.8e12, 1.1e13, 1.4e13 (assumed to be kT/h, so these rates may be tenfold off or more)", "PBEsol": "2.2e-6, 1.4e-2, 3.3e2, 9.4e4", "r²SCAN+rVV10": "1.3e-5, 6.0e-2, 9.3e2, 2.1e5", "RPBE": "9.4e-4, 1.8e0, 1.0e4, 1.4e6", "fastest_over_slowest": "4.3e2, 1.3e2, 32, 15"}}, "routes_in_PBEsol": {"barrier for hopping, in the easiest direction": "Routes of this height span the whole plane. On the corrected potential one of them has 4 moves, of 1.5, 1.6, 1.6 and 1.5 Å, and advances by (2.7, 4.7) Å.", "barrier for exchange with a surface atom": "On the corrected potential the Ge atom that is pushed out ends 6.0 Å from where the adatom was."}, "sites_and_saddles_in_PBEsol": {"lowest site": {"place": "an hcp hollow (above an atom of the second layer)", "nearest_neighbours_A": "3 Ru at 2.32", "height_over_the_clean_slab's_outermost_atom_A": 1.54, "most_displaced_atom_of_the_slab": "Ru, by 0.16 Å", "adatom's_Bader_charge_e": 0.46, "adatom's_Hirshfeld_moment_muB": 0.0, "change_in_the_work_function_eV": -0.55, "atoms_around_the_adatom_A": "W 0.00 0.00 0.00; Ru -1.44 -0.83 -1.61; Ru 0.00 1.67 -1.61; Ru 1.44 -0.83 -1.61; Ge 0.00 -3.17 -1.55; Ge 2.75 1.59 -1.55; Ge -2.75 1.59 -1.55; Ru 0.00 0.00 -3.80"}, "saddle of the hop": {"energy_over_the_lowest_site_eV": 0.808, "place": "0.3 Å from a bridge", "nearest_neighbours_A": "2 Ru at 2.23", "height_over_the_clean_slab's_outermost_atom_A": 1.51, "most_displaced_atom_of_the_slab": "Ge, by 0.20 Å", "adatom's_Bader_charge_e": 0.42, "adatom's_Hirshfeld_moment_muB": 0.0, "change_in_the_work_function_eV": -0.46, "adatom's_rough_share_of_the_motion_along_the_path": 0.8, "atoms_around_the_adatom_A": "W 0.00 0.00 0.00; Ru -1.02 1.15 -1.61; Ru 0.49 -1.46 -1.61; Ge 1.96 1.13 -1.45; Ru -2.24 -1.29 -1.63; Ru 3.18 -1.30 -1.68; Ru 0.46 3.41 -1.68; Ru -0.89 -0.51 -3.77; Ge -0.91 -3.66 -1.51; Ge -3.62 1.04 -1.51; Ru 1.79 -0.50 -3.73; Ru 0.46 1.80 -3.73"}, "saddle of the exchange": {"energy_over_the_lowest_site_eV": 1.092, "nearest_neighbours_A": "2 Ru at 2.28, 1 Ge at 2.42", "height_over_the_clean_slab's_outermost_atom_A": 0.98, "most_displaced_atom_of_the_slab": "Ge, by 1.39 Å, with its neighbours 1 Ru at 2.39, 1 Ru at 2.40, 1 W at 2.42, 1 Ru at 2.74 Å", "adatom's_Bader_charge_e": 0.53, "adatom's_Hirshfeld_moment_muB": 0.0, "change_in_the_work_function_eV": -0.19, "adatom's_rough_share_of_the_motion_along_the_path": 0.49, "atoms_around_the_adatom_A": "W 0.00 0.00 0.00; Ru 1.75 -0.91 -1.15; Ru 0.12 1.97 -1.16; Ge -2.10 -1.20 0.07; Ru -2.46 1.25 -1.11; Ru -0.06 -2.87 -1.10; Ru 0.04 -0.01 -3.14; Ru 2.77 1.62 -1.14; Ru -2.62 -0.05 -3.23; Ru -1.28 -2.30 -3.22; Ru -1.33 2.30 -3.25"}, "end of the exchange": {"energy_over_the_lowest_site_eV": -2.363, "nearest_neighbours_A": "1 Ru at 2.56, 2 Ru at 2.59, 2 Ru at 2.65, 2 Ru at 2.68, 2 Ru at 2.74", "height_over_the_clean_slab's_outermost_atom_A": -0.15, "most_displaced_atom_of_the_slab": "Ge, by 3.40 Å, with its neighbours 2 Ru at 2.42, 1 Ru at 2.53 Å", "place": "in the place of the atom that it pushed out", "adatom's_Bader_charge_e": 0.77, "adatom's_Hirshfeld_moment_muB": 0.0, "change_in_the_work_function_eV": 0.07, "atoms_around_the_adatom_A": "W 0.00 0.00 0.00; Ru 1.31 0.76 -2.07; Ru -1.36 0.74 -2.07; Ru -0.04 -1.55 -2.07; Ru 1.29 2.32 -0.01; Ru 2.65 -0.04 -0.01; Ru -1.36 2.31 -0.01; Ru 1.32 -2.33 -0.01; Ru -2.74 0.07 0.01; Ru -1.31 -2.41 0.01; Ge -2.59 -1.49 1.85; Ru -0.03 3.09 -2.08; Ru 2.66 -1.58 -2.08; Ru -2.73 -1.58 -2.06"}}, "clean_surface": {"work_function_eV": {"PBEsol": 4.81, "r²SCAN+rVV10": 4.82, "RPBE": 4.52}, "top_layer's_d_band_centre_from_the_Fermi_level_eV": {"PBEsol": {"Ru": -1.43}}, "largest_Hirshfeld_moment_of_an_atom_muB": {"PBEsol": 0.0, "r²SCAN+rVV10": 0.67, "RPBE": 0.0}}, "free_atom": {"moment_muB": {"PBEsol": 6.0, "r²SCAN+rVV10": 6.0, "RPBE": 6.0}, "note": "Each is that method's lowest state, while the real atom has 4 unpaired electrons (by ASE's table)."}, "notes_on_the_results": {"doubts": ["The clean slab is magnetic in r²SCAN+rVV10 (up to 0.67 μB on an atom), but not in PBEsol and RPBE. That magnetism may be an error of the functional, which its values then carry."]}, "run_times": ["r²SCAN+rVV10 relaxation of a bulk metal in the DFT code (2 atoms): 12 s on 8 vCPUs (AMD EPYC).", "r²SCAN+rVV10 relaxation of a clean slab (64 atoms): 865 s on 16 vCPUs (AMD EPYC).", "PBEsol relaxation of a bulk metal in the DFT code (2 atoms): 8 s on 8 vCPUs (AMD EPYC).", "PBEsol relaxation of a clean slab, 2 runs (64 atoms): 64 to 303 s each on 16 vCPUs (AMD EPYC).", "search for sites and paths on the learned potential PET-MAD-S v1.6.0 (65 atoms): 498 s on 8 vCPUs (AMD EPYC).", "PBEsol single points that steer the search in the DFT code, 6 runs (65 atoms): 10 to 25 s each on one H100.", "search for sites and paths on the learned potential PET-OMAD-S v1.0.0, corrected to the DFT points so far, 3 runs (65 atoms): 165 to 323 s each on 8 vCPUs (AMD EPYC).", "PBEsol points that settle a minimum, and its search for lower states, in the DFT code, 2 runs (65 atoms): 30 to 59 s each on one H100.", "PBEsol points that settle a saddle, and its search for lower states, in the DFT code, 3 runs (65 atoms): 41 to 59 s each on one H100.", "PBEsol single point of a clean slab, with the search for lower states, in the DFT code (64 atoms): 290 s on 16 vCPUs (AMD EPYC).", "PBEsol states of a free atom in the DFT code (1 atoms): 13 s on 8 vCPUs (AMD EPYC).", "PBEsol single points for the adatom's vibrations in the DFT code, 2 runs (65 atoms): 18 to 19 s each on one H100.", "r²SCAN+rVV10 single point of a clean slab, with the search for lower states, in the DFT code (64 atoms): 343 s on 16 vCPUs (AMD EPYC).", "r²SCAN+rVV10 states of a free atom in the DFT code (1 atoms): 31 s on 8 vCPUs (AMD EPYC).", "r²SCAN+rVV10 points that settle a minimum, and its search for lower states, in the DFT code (65 atoms): 36 s on one H100.", "r²SCAN+rVV10 points that settle a saddle, and its search for lower states, in the DFT code, 3 runs (65 atoms): 57 to 67 s each on one H100.", "RPBE relaxation of a bulk metal in the DFT code (2 atoms): 8 s on 8 vCPUs (AMD EPYC).", "RPBE relaxation of a clean slab, 2 runs (64 atoms): 93 to 501 s each on 16 vCPUs (AMD EPYC).", "RPBE single point of a clean slab, with the search for lower states, in the DFT code (64 atoms): 395 s on 16 vCPUs (AMD EPYC).", "RPBE states of a free atom in the DFT code (1 atoms): 13 s on 8 vCPUs (AMD EPYC).", "RPBE points that settle a minimum, and its search for lower states, in the DFT code (65 atoms): 29 s on one H100.", "RPBE points that settle a saddle, and its search for lower states, in the DFT code, 3 runs (65 atoms): 40 to 59 s each on one H100."]}